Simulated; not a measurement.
{"formula": "ZrAu6In", "space_group": "C2/m", "property": "Mössbauer parameters", "of": {"nucleus": "197Au"}, "method": {"name": "r²SCAN", "program": "dft", "known_error": "Those of linear gold(I) were 11 to 38% too small, and those of square-planar gold(III) up to 1.9 mm/s off, most of all where the measured one is near zero."}, "notes": ["Spin–orbit coupling is left out, which can move the gradients at and beside Au and In. In our tests it moved some heavy elements' by next to nothing, and Bi's in Bi₂Se₃ by over half."], "caution": "Some of these results are doubtful; see the notes after them.", "structure": {"cell": {"a": 9.257, "b": 4.248, "c": 8.279, "beta": 115.75}, "sites": [["Zr", "2a", 0, 0, 0], ["Au", "4i", 0.2462, 0, 0.3693], ["Au", "4i", 0.2545, 0, 0.8799], ["Au", "4i", 0.4987, 0, 0.7509], ["In", "2c", 0, 0, 0.5]], "relaxed_in": "r²SCAN", "starting_structure": "a calculated one from the Alexandria database"}, "values": {"sites": {"Au1": {"isomer_shift_mm_per_s": null, "quadrupole_splitting_mm_per_s": 0.68, "Vzz_1e21_V_per_m2": 6.37, "asymmetry": 0.26, "Vzz_axis": "at 16° to its shortest bond (to Zr)"}, "Au2": {"isomer_shift_mm_per_s": null, "quadrupole_splitting_mm_per_s": 0.29, "Vzz_1e21_V_per_m2": 2.61, "asymmetry": 0.58, "Vzz_axis": "along b"}, "Au3": {"isomer_shift_mm_per_s": null, "quadrupole_splitting_mm_per_s": -0.57, "Vzz_1e21_V_per_m2": -5.19, "asymmetry": 0.49, "Vzz_axis": "along a"}}}, "ground_state": {"method": "r²SCAN", "program": "dft", "energy_above_hull_meV_per_atom": 31, "magnetic_order": "none"}, "notes_on_the_results": {"notes": ["The parameters are for atoms at rest. Velocities are for the γ ray of 77.3 keV. The splitting has the sign of eQVzz, for the ground level's tabulated quadrupole moment Q of +547 mb (Stone, IAEA, INDC(NDS)-0833, 2021). A site's number counts its element's sites in the structure's order.", "At Au1 the isomer shift comes out as +1.14 mm/s.", "At Au2 the isomer shift comes out as +2.02 mm/s.", "At Au2, a coarser mesh of k-points changes the quadrupole splitting by 0.02 mm/s.", "At Au3 the isomer shift comes out as +1.43 mm/s.", "By Löwdin's projections in the DFT code, Au1's d orbitals hold 9.70 electrons, and dxy + dx²−y² − (dxz + dyz)/2 − dz² is +0.02, with z along the axis of Vzz; Au2's d orbitals hold 9.64 electrons, and dxy + dx²−y² − (dxz + dyz)/2 − dz² is −0.01, with z along the axis of Vzz; Au3's d orbitals hold 9.67 electrons, and dxy + dx²−y² − (dxz + dyz)/2 − dz² is −0.03, with z along the axis of Vzz. These counts move charge from anions to cations, so they compare only between sites with like neighbours, and to about 0.03 electron. A positive imbalance makes Vzz more positive, but uneven p orbitals, which aren't counted, often outweigh it.", "The isomer shift is against a source in Pt, from the density at the nucleus by a straight line that is fitted to the measured shifts of 12 sites. It misses those by nearly a fifth of their range, so the shift isn't given as a value."]}, "run_times": {"this_property": ["r²SCAN single point with electric field gradients (8 atoms, 2,880 k-points): 54 s on 16 vCPUs (Intel Xeon).", "r²SCAN single point with electric field gradients on a coarser k-mesh as a check (8 atoms, 1,344 k-points): 2.4 min on 4 vCPUs (Intel Xeon).", "r²SCAN single point (8 atoms, 576 k-points): 19 s on 16 vCPUs (AMD EPYC).", "Together these used 29 vCPU-minutes."]}}